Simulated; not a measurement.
{"subject": "a clean grain boundary", "material": "Os (hcp)", "boundary": "(30-34)[1-210] symmetric tilt boundary", "method": "Plane-wave PAW DFT in our DFT code, at 0 K, without vibrations or spin–orbit coupling. The cell is a periodic bicrystal of 80 atoms, with two equivalent boundaries about 13 Å apart. r²SCAN relaxed its atoms (to 0.01 eV/Å, from a shaken start in place of the program's test for saddles) and its third vector, with the other two held at r²SCAN's bulk lattice. The boundary's energy is the bicrystal's excess over the perfect crystal, on the same k-points in the plane. The work of separation is the energy to part one boundary into two faces in the same repeat, so it has no plastic work and no larger reconstruction. The faces are as the cut leaves them, and may keep part of the boundary. r²SCAN relaxed the faces on a coarser mesh, and their energy is on the bicrystal's. The values in PBEsol and RPBE are single points on r²SCAN's structures, scaled evenly to each method's own bulk volume. The bicrystal's mesh has 80 k-points, a Gaussian smearing of 0.15 eV is extrapolated to none, and the smooth cutoff's middle is 540 eV in r²SCAN, 450 eV in PBEsol and 450 eV in RPBE. The search for lower electronic states was on for these energies.", "search": "Potentials only proposed the structures. 2,500 trials, many with annealing, varied the grains' slide and the boundary's number of atoms, in repeats of up to 2 coincidence cells. Most ran on the learned potential NEP89, and the learned potential PET-MAD ranked the best. The first two searches, which were independent, ended on the same energy. r²SCAN relaxed 3 candidates, and this is the lowest that ended soundly, or the simplest within 0.003 J/m² plus 0.7% of it. The cut is the weakest that the potential found among 58 flat and wavy ones, with the two weakest compared in r²SCAN.", "lab_check": "This sort missed its lab check, of clean boundaries in metals. The median of three of our higher-energy boundaries stood for a polycrystal. The energies were measured hot, and ours are at 0 K. Works of separation are unchecked.", "our_tests": "These are of samples from all our crystals. Of 62 boundaries searched again, about three times as long and from other seeds, 4 fell by 3 to 5% in energy and no other by over 1%. In 30, grains 1.7 times as thick changed the energy by 1.3% on average (at most 6.5%), and the excess volume by 0.03 Å (10% of its mean). Relaxing 13 again, with no symmetry and the program's own tolerances and test for saddles, left 12 within 0.5%, while one grain of the other transformed. On six, VASP's r²SCAN was within 3% of our DFT code's in the work of separation, and in the energy within 4%, or 0.003 J/m² for a twin of 0.02.", "geometry": {"relation": "The upper grain is the lower one turned by 180° about the boundary's normal.", "disorientation_deg": 72, "lower_grain's_directions": {"x": "[1-210]", "y": "[20-2-3]"}, "r²SCAN_lattice_constants_A": [2.738, 2.738, 4.318], "in_series": ["symmetric tilt about [1-210], at 108° (the tilt angle, which is 0° on (0001))", "twins by 180° about the boundary's normal"]}, "boundary_energy_J_m2": {"r²SCAN": 2.335, "PBEsol": 2.426, "RPBE": 2.15}, "work_of_separation_J_m2": {"r²SCAN": 5.48, "PBEsol": 5.75, "RPBE": 4.66}, "agreement": "The methods agree on the sign of the boundary's energy, and span 12% of r²SCAN's value. The methods agree on the sign of the work of separation, and span 20% of r²SCAN's value.", "r²SCAN_plain_faces": {"about": "r²SCAN relaxed the perfect crystal's slab, 14 Å thick or more and in its smallest repeat, at the flat cut on this plane that the potential found weakest. Where the grains' planes differ, it's the mean of their two slabs. The work to those faces is the work of that cleaving less the boundary's energy.", "work_of_cleaving_the_perfect_crystal_J_m2": 7.83, "work_of_separation_to_those_faces_J_m2": 5.5}, "r²SCAN_form": {"about": "A bond joins atoms within 3.28 Å. An atom is disturbed if its nearest shells, of twelve or more atoms, lie, as a root mean square, over a tenth of the shortest bond from their places in either grain. A hole's radius is the distance from its middle to the nearest nucleus. Counts are for one boundary.", "excess_volume_A3_per_A2": 0.27, "repeat_in_coincidence_cells": 1, "repeat's_area_A2": 44.0, "the_boundary's_plane_is": "a mirror", "disturbed_atoms_per_nm2": 22.7, "net_bonds_missing_per_nm2": 13.6, "bonds_cut_in_separation_per_nm2": 40.9, "shortest_distances_A": {"bicrystal": {"Os–Os": 2.34}, "bulk": {"Os–Os": 2.68}}, "roomiest_hole's_radius_A": {"bicrystal": 2.27, "bulk": 1.91}}, "r²SCAN_sites": {"about": "The 11 most disturbed of the boundary's unlike sites, and then the bulk's.", "columns": ["element", "height_over_the_boundary_A", "in_each_repeat", "bonds", "shortest_bond_A", "mean_bond_A", "voronoi_volume_A3", "bader_charge_e"], "rows": [["Os", 1.17, 2, 9, 2.34, 2.66, 15.6, 0.0], ["Os", 0.0, 1, 11, 2.62, 2.67, 14.3, -0.02], ["Os", 1.22, 2, 10, 2.43, 2.67, 14.8, 0.01], ["Os", 0.0, 1, 11, 2.56, 2.65, 13.6, 0.01], ["Os", 0.0, 1, 13, 2.67, 2.83, 15.4, 0.01], ["Os", 0.0, 1, 13, 2.7, 2.84, 15.6, -0.03], ["Os", 1.84, 2, 11, 2.65, 2.69, 14.7, 0.0], ["Os", 2.38, 2, 12, 2.56, 2.74, 14.4, 0.01], ["Os", 2.04, 2, 12, 2.65, 2.79, 15.3, -0.01], ["Os", 2.89, 2, 12, 2.59, 2.73, 14.3, 0.01], ["Os", 4.23, 2, 12, 2.62, 2.73, 14.3, 0.0], ["Os", "bulk", null, 12, 2.68, 2.71, 14.0, 0.0]]}, "r²SCAN_other_forms": [{"repeat_in_coincidence_cells": 1, "boundary_energy_J_m2": 2.324, "excess_volume_A3_per_A2": 0.29}, {"repeat_in_coincidence_cells": 1, "boundary_energy_J_m2": 2.372, "excess_volume_A3_per_A2": 0.26}], "r²SCAN_structure": {"about": "The relaxed bicrystal, in Cartesian Å. One boundary lies at z = 13.03, and the other at about 0.", "cell": [[2.738, 0.0, 0.0], [0.0, 16.054, 0.0], [0.0, 0.0, 26.054]], "atoms": ["Os 0.68 12.52 0.00", "Os 0.68 9.90 0.00", "Os 2.05 4.91 0.00", "Os 2.05 7.61 0.00", "Os 0.68 0.02 1.17", "Os 0.68 2.74 1.22", "Os 2.05 13.91 1.84", "Os 2.05 11.22 1.86", "Os 0.68 6.34 2.04", "Os 0.68 8.97 2.38", "Os 2.05 4.18 2.89", "Os 2.05 1.43 3.01", "Os 0.68 12.61 3.74", "Os 0.68 15.26 3.76", "Os 2.05 7.71 4.23", "Os 2.05 10.38 4.31", "Os 0.68 5.54 4.84", "Os 0.68 2.87 4.87", "Os 2.05 0.67 5.55", "Os 2.05 13.99 5.62", "Os 0.68 9.11 6.22", "Os 0.68 11.76 6.27", "Os 2.05 4.29 6.75", "Os 2.05 6.95 6.81", "Os 0.68 2.06 7.41", "Os 0.68 15.39 7.48", "Os 2.05 13.18 8.16", "Os 2.05 10.52 8.19", "Os 0.68 5.68 8.72", "Os 0.68 8.35 8.80", "Os 2.05 0.79 9.27", "Os 2.05 3.45 9.29", "Os 0.68 14.63 10.02", "Os 0.68 11.88 10.14", "Os 2.05 7.08 10.65", "Os 2.05 9.71 10.98", "Os 0.68 4.84 11.17", "Os 0.68 2.15 11.19", "Os 2.05 13.31 11.81", "Os 2.05 16.04 11.86", "Os 2.05 3.53 13.03", "Os 2.05 6.15 13.03", "Os 0.68 11.15 13.03", "Os 0.68 8.44 13.03", "Os 2.05 16.04 14.19", "Os 2.05 13.31 14.24", "Os 0.68 2.15 14.86", "Os 0.68 4.84 14.88", "Os 2.05 9.71 15.07", "Os 2.05 7.08 15.41", "Os 0.68 11.88 15.91", "Os 0.68 14.63 16.03", "Os 2.05 3.45 16.77", "Os 2.05 0.79 16.78", "Os 0.68 8.35 17.26", "Os 0.68 5.68 17.34", "Os 2.05 10.52 17.87", "Os 2.05 13.18 17.89", "Os 0.68 15.39 18.58", "Os 0.68 2.06 18.65", "Os 2.05 6.95 19.24", "Os 2.05 4.29 19.30", "Os 0.68 11.76 19.78", "Os 0.68 9.11 19.84", "Os 2.05 13.99 20.43", "Os 2.05 0.67 20.50", "Os 0.68 2.87 21.19", "Os 0.68 5.54 21.21", "Os 2.05 10.38 21.74", "Os 2.05 7.71 21.83", "Os 0.68 15.26 22.30", "Os 0.68 12.61 22.32", "Os 2.05 1.43 23.05", "Os 2.05 4.18 23.17", "Os 0.68 8.97 23.67", "Os 0.68 6.34 24.01", "Os 2.05 11.22 24.20", "Os 2.05 13.91 24.22", "Os 0.68 2.74 24.84", "Os 0.68 0.02 24.89"]}, "notes_on_the_results": {"doubts": ["In r²SCAN the cleaved cell is spin-polarised."]}, "run_times": ["search for the boundary's low forms, on the learned potential NEP89 (in LAMMPS) and the learned potential PET-MAD, 2 runs: 865 to 892 s each on 16 vCPUs (AMD EPYC, Intel Xeon).", "r²SCAN relaxation of the bulk, in our DFT code (2 atoms): 34 s on 16 vCPUs (AMD EPYC).", "r²SCAN relaxation of one form of the boundary, with single points of it and of the perfect crystal, in our DFT code, 3 runs (80 to 88 atoms): 506 to 893 s each on 16 vCPUs (AMD EPYC, Intel Xeon).", "r²SCAN single points of the bicrystal and the perfect crystal, in our DFT code (40 atoms): 1,247 s on 16 vCPUs (AMD EPYC).", "search for the weakest cut, on the learned potential PET-MAD (80 atoms): 110 s on 16 vCPUs (AMD EPYC).", "r²SCAN relaxation and single point of the cleaved cell, in our DFT code, 2 runs (80 atoms): 2,982 to 7,845 s each on 16 vCPUs (AMD EPYC, Intel Xeon).", "PBEsol relaxation of the bulk, in our DFT code (2 atoms): 21 s on 16 vCPUs (AMD EPYC).", "PBEsol single points of the bicrystal and the perfect crystal, in our DFT code (80 atoms): 24 s on one H100.", "PBEsol single point of the cleaved cell, in our DFT code (80 atoms): 33 s on one H100.", "RPBE relaxation of the bulk, in our DFT code (2 atoms): 18 s on 16 vCPUs (AMD EPYC).", "RPBE single points of the bicrystal and the perfect crystal, in our DFT code (80 atoms): 32 s on one H100.", "RPBE single point of the cleaved cell, in our DFT code (80 atoms): 25 s on one H100.", "r²SCAN single points of the bicrystal and the perfect crystal, in our DFT code, 2 runs (84 to 88 atoms): 90 to 99 s each on one H100.", "search for the perfect crystal's weakest flat cut, on the learned potential PET-MAD (44 atoms): 29 s on 8 vCPUs (AMD EPYC).", "r²SCAN relaxation and single point of the cleaved cell, in our DFT code (44 atoms): 65 s on one H100."]}